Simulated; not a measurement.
{"formula": "Tl2AsOF5", "space_group": "I4mm", "property": "effective masses", "method": {"name": "r²SCAN+rVV10 without spin–orbit coupling or phonons, as the bare bands' conductivity masses, averaged over each edge's carriers at 300 K", "program": "The DFT code and BoltzTraP2 26.3.1", "known_error": "Without spin–orbit coupling, masses in compounds of Tl, Pb, Bi, Po or At can be far off, and in our tests on two lead chalcogenides were about four times the measured ones or more."}, "notes": ["A carrier's mass is the harmonic mean over directions.", "The distance to the next band is the least at one k-point, among the states within 0.1 eV of the edge.", "Spin–orbit coupling on its heavy atoms can change the masses markedly.", "Coordinates of k are in the reciprocal axes of the conventional cell.", "The remaining notes are on the crystal's structure and ground state.", "The gap of a halide in r²SCAN+rVV10 is typically 25 to 35% too narrow, by our tests.", "With spin–orbit coupling a gap in r²SCAN+rVV10 is usually too narrow, so it needn't be nearer the real one than the gap without."], "values": {"electron_mass_mₑ": 0.7, "electron_masses_by_direction_mₑ": {"in the ab plane": 0.57, "along c": 1.3}, "electron_density_of_states_mass_mₑ": 1.2, "effective_density_of_conduction_states_at_300_K_per_cm3": 3.2e+19, "conduction_bottom_at": "zone-boundary point k = (0.5, 0.5, 0)", "distance_to_the_next_conduction_band_eV": 1.03, "hole_mass_mₑ": 1.5, "hole_masses_by_direction_mₑ": {"in the ab plane": 1.0, "along c": 11}, "hole_density_of_states_mass_mₑ": 3.1, "effective_density_of_valence_states_at_300_K_per_cm3": 1.4e+20, "valence_top_at": "zone-boundary point k = (0.5, 0.5, 0)", "distance_to_the_next_valence_band_eV": 0.0}, "structure": {"cell": {"a": 5.721, "c": 9.189}, "sites": [["Tl", "4b", 0, 0.5, 0], ["As", "2a", 0, 0, 0.2369], ["O", "2a", 0, 0, 0.055], ["F", "2a", 0, 0, 0.4361], ["F", "8c", 0.2202, 0.2202, 0.2594]], "relaxed_in": "r²SCAN+rVV10", "starting_structure": "a calculated one from the Alexandria database"}, "ground_state": {"method": "r²SCAN+rVV10", "program": "dft", "energy_above_hull_meV_per_atom": 30, "magnetic_order": "none"}, "run_times": {"this_property": ["r²SCAN+rVV10 single point with band energies, 2 runs (9 atoms, 75 k-points): 12 s (bands at 40 k-points) and 15 s (bands at 55 k-points) on 4 vCPUs (Intel Xeon).", "r²SCAN+rVV10 single point with band energies, 4 runs (9 atoms, 75 k-points): from 9 s (bands at 262 k-points) to 14 s (bands at 176 k-points) on 16 vCPUs (Intel Xeon), summing to 46 s.", "BoltzTraP2, band interpolation and Boltzmann transport (9 atoms, 3 bands, 509 irreducible k-points): 14 s on 4 vCPUs (AMD EPYC).", "Together these used 15 vCPU-minutes."]}}